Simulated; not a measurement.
{"formula": "MoS2", "space_group": "P6_3/mmc", "property": "a dopant's or impurity's charge states, levels and formation energy", "of": {"defect": "Ge on Mo's site"}, "series": ["Guests on Mo's site in MoS2 (P6_3/mmc)", "Ge on Mo's site in different crystals"], "results": {"r²SCAN+rVV10": {"method": {"name": "r²SCAN+rVV10 supercell at one k-point, searched from several starting structures in PBEsol, corrected for its size, and set against HSE06's band edges, with the energies of the states that are stable or nearly so from a larger supercell of 114 atoms at four k-points", "program": "VASP 6.6.1 for the supercells and the alignment of the band edges, and our DFT code for the host's permittivities, gap in HSE06 and competing phases, with our own scripts for the search, the relaxations and the size correction", "known_error": "As it's run here, against 16 measured levels of s and p elements on a site (12 in Si or Ge), this method was 0.09 eV off on average, or 7% of the gap (34% at worst), where guessing mid-gap is 31% off. That passed our mark. It gave no value for 2 more. The tests of the method as it's run here weren't blind: the calculation, and our rules for which values count, were refined after results on those cases had been seen, though nothing was fitted to them. Formation energies were checked only for 8 interstitial 3d metals in Si, and were 0.43 eV (16%) from measured ones on average, and mostly too low.", "formation_energies": "They are VASP's, all lowered by 0.06 eV, which is our DFT code's difference from it on single points at a charge of −2, each with its own elements. That is because VASP's PAW files here are lighter."}, "values": {"host_band_gap_in_HSE06_eV": 1.48, "stable_charges": [0, -1, -2], "transition_levels": [{"charges": "0/-1", "above_valence_band_eV": 0.32, "below_conduction_band_eV": 1.16}, {"charges": "-1/-2", "above_valence_band_eV": 0.71, "below_conduction_band_eV": 0.77}], "formation_energy_with_fermi_level_at_valence_band_top_eV": {"+1": 3.88, "0": 3.57, "-1": 3.88, "-2": 4.59}, "formation_energy_with_fermi_level_in_mid_gap_eV": 3.11, "growth_for_these_energies": {"favours_the_defect": "most", "chemical_potentials_from_elements_at_0_K_eV": {"Ge": 0.0, "Mo": -1.78}, "in_equilibrium_with": ["solid GeS₂ from the Materials Project"]}, "unpaired_electrons": {"0": null, "-1": 1, "-2": 0}, "capture_of_a_carrier": {"check_of_the_relaxation_energy": {"method": "r²SCAN+rVV10 in VASP, on its own structures, corrected for each cell's size", "in_the_first_supercell_at_one_k_point_eV": 0.04, "in_114_atoms_with_four_k_points_eV": 0.04}, "charge_before": -1, "captures": "electron", "zero_phonon_line_eV": 0.77, "relaxation_energy_eV": 0.04, "mean_phonon_energy_meV": null, "huang_rhys_factor": null, "classical_barrier_to_nonradiative_capture_eV": null, "emission_peak_if_radiative_eV": 0.73, "emission_width_at_300_K_eV": 0.11}}, "bader_charges": {"method": "Bader's partition of r²SCAN+rVV10's density in our DFT code, on VASP's structures and spins, in units of e. They are usually much smaller than formal charges.", "by_the_cell's_charge": {"0": {"guest": 1.27, "atom_that_it_replaces": 1.32, "nearest_neighbours": [{"element": "S", "count": 6, "mean_charge": -0.67, "in_the_perfect_crystal": -0.66}]}, "−1": {"guest": 1.29, "atom_that_it_replaces": 1.32, "nearest_neighbours": [{"element": "S", "count": 6, "mean_charge": -0.71, "in_the_perfect_crystal": -0.66}]}, "−2": {"guest": 1.31, "atom_that_it_replaces": 1.32, "nearest_neighbours": [{"element": "S", "count": 6, "mean_charge": -0.74, "in_the_perfect_crystal": -0.66}]}}}, "second_code": {"method": "Our DFT code repeated the stable states in r²SCAN+rVV10 as single points on VASP's structures and spins, with its own PAW files and its own energies of the elements. It then searched each for a lower electronic state, with the spin free and the atoms held. The structures, the band edges, any change in a larger supercell and any hydrogen-like estimate are taken from the first calculation, so those aren't checked.", "levels_above_valence_band": {"(0/−1)": {"VASP_eV": 0.32, "dft_eV": 0.31, "difference_as_percent_of_the_gap": -0.6}, "(−1/−2)": {"VASP_eV": 0.71, "dft_eV": 0.69, "difference_as_percent_of_the_gap": -1.4}}, "formation_energy_from_the_elements_in_mid_gap": {"VASP_eV": 4.95, "dft_eV": 4.89, "difference_as_percent": -1.2}, "search_by_charge": {"0": "It found no state more than 0.05 eV lower.", "−1": "It found no state more than 0.05 eV lower.", "−2": "It found no state more than 0.05 eV lower."}}, "g0w0": {"method": "Our DFT code ran G₀W₀ from r²SCAN, without spin–orbit coupling, on the host's own cell, with a k-mesh of 5×5×2, and on the defect's closed shells, with the supercell's 54 sites and one k-point. A closed shell's quasiparticle gives the level with the atoms held, and our own code corrects that for the cell's size, taking its charge as a point. It also adds the change that treating the layers as dielectric slabs makes to r²SCAN+rVV10's level in that cell. VASP's energy of the relaxation that follows is added where an electron leaves, and subtracted where one arrives. A level that takes several electrons at once is the mean of its steps. These levels weren't converged in the cell's size or checked against measurements, and a d or f level can depend strongly on the functional from which G₀W₀ starts.", "host's_gap_eV": 1.41, "levels": {"(−1/−2)": {"r²SCAN+rVV10's_level_as_percent_of_HSE06's_gap": 48, "G₀W₀'s_level_above_its_valence_band_eV": 0.7, "as_percent_of_its_gap": 50, "steps": [{"from_charge": -2, "to_charge": -1, "G₀W₀'s_level_with_the_atoms_held_eV": 0.8, "r²SCAN+rVV10's_relaxation_energy_eV": 0.03, "change_in_a_larger_supercell_eV": -0.13}]}}}}, "HSE06": {"method": {"name": "HSE06 supercell at one k-point, with the atoms relaxed from where r²SCAN+rVV10 left them after a search in PBEsol, and corrected for its size, with r²SCAN+rVV10's changes of energy in a larger supercell of 114 atoms at four k-points", "program": "Our DFT code, after the semilocal runs in VASP 6.6.1, with our own scripts for the search, the relaxations and the size correction", "known_error": "As it's run here, against 18 measured levels of s and p elements on a site (13 in Si or Ge), this method was 0.08 eV off on average, or 9% of the gap (36% at worst), and mostly too high, where guessing mid-gap is 32% off. That passed our mark. The tests of the method as it's run here weren't blind: the calculation, and our rules for which values count, were refined after results on those cases had been seen, though nothing was fitted to them."}, "values": {"host_band_gap_eV": 1.35, "stable_charges": [0, -1, -2], "transition_levels": [{"charges": "0/-1", "above_valence_band_eV": 0.15, "below_conduction_band_eV": 1.2}, {"charges": "-1/-2", "above_valence_band_eV": 0.53, "below_conduction_band_eV": 0.82}], "capture_of_a_carrier": {"check_of_the_relaxation_energy": {"method": "r²SCAN+rVV10 in VASP, on its own structures, corrected for each cell's size", "in_the_first_supercell_at_one_k_point_eV": 0.04, "in_114_atoms_with_four_k_points_eV": 0.04}, "charge_before": -1, "captures": "electron", "zero_phonon_line_eV": 0.82, "relaxation_energy_eV": 0.05, "mean_phonon_energy_meV": null, "huang_rhys_factor": null, "classical_barrier_to_nonradiative_capture_eV": null, "emission_peak_if_radiative_eV": 0.77, "emission_width_at_300_K_eV": 0.12}}}, "DD-RSH-CAM": {"method": {"name": "DD-RSH-CAM supercell at one k-point, with the atoms relaxed from where r²SCAN+rVV10 left them after a search in PBEsol, and corrected for its size, with r²SCAN+rVV10's changes of energy in a larger supercell of 114 atoms at four k-points", "program": "Our DFT code, after the semilocal runs in VASP 6.6.1, with our own scripts for the search, the relaxations and the size correction", "known_error": "As it's run here, against 16 measured levels of s and p elements on a site (13 in Si or Ge), this method was 0.10 eV off on average, or 10% of the gap (42% at worst), and mostly too high, where guessing mid-gap is 31% off. That passed our mark. It gave no value for 2 more. The tests of the method as it's run here weren't blind: the calculation, and our rules for which values count, were refined after results on those cases had been seen, though nothing was fitted to them."}, "values": {"host_band_gap_eV": 1.38, "stable_charges": [0, -1, -2], "transition_levels": [{"charges": "0/-1", "above_valence_band_eV": 0.18, "below_conduction_band_eV": 1.2}, {"charges": "-1/-2", "above_valence_band_eV": 0.57, "below_conduction_band_eV": 0.81}], "capture_of_a_carrier": {"check_of_the_relaxation_energy": {"method": "r²SCAN+rVV10 in VASP, on its own structures, corrected for each cell's size", "in_the_first_supercell_at_one_k_point_eV": 0.04, "in_114_atoms_with_four_k_points_eV": 0.04}, "charge_before": -1, "captures": "electron", "zero_phonon_line_eV": 0.81, "relaxation_energy_eV": 0.05, "mean_phonon_energy_meV": null, "huang_rhys_factor": null, "classical_barrier_to_nonradiative_capture_eV": null, "emission_peak_if_radiative_eV": 0.76, "emission_width_at_300_K_eV": 0.12}}}}, "agreement": "The functionals r²SCAN+rVV10, HSE06 and DD-RSH-CAM agree that this defect can turn negative (an acceptor level), and that it is stable at a charge of 0, −1 and −2. A level counts here however deep it is, and needn't dope the crystal. Of the levels that can be compared, (0/−1) differs most: r²SCAN+rVV10, HSE06 and DD-RSH-CAM put it 22%, 11% and 13% of the way up their gaps, and differ by 11% of the gap. These results aren't independent: the hybrids start from r²SCAN+rVV10's structures and spins, or from each other's, and try no other charge, and r²SCAN+rVV10 takes HSE06's band edges.", "formation_energy_from_the_elements_in_mid_gap": {"about": "The guest comes from its element at 0 K, and any atom that it replaces returns to its own, so no compound limits their chemical potentials. The Fermi level is in the middle of HSE06's gap, and each method has its own lowest charge there. The elements have r²SCAN's structures and magnetic orders in each method, but for weak moments and moves worth under 0.05 eV, and any change that r²SCAN found in a larger supercell is added in each. Unless it's noted otherwise, the r²SCAN and rev-vdW-DF2 values are VASP's, shifted by our DFT code's difference from it on single points in r²SCAN. The HSE06 value comes from the same code and supercells as its levels, with no dispersion forces. The rev-vdW-DF2 value comes from single points in VASP on r²SCAN's structures and spins, at each charge within 0.5 eV of the lowest in r²SCAN. HSE06's and rev-vdW-DF2's formation energies haven't been checked against measurements. HSE06's value rests on elemental Mo, and a hybrid is poorly suited to a metal with partly filled d bands.", "r²SCAN+rVV10": {"program": "VASP, shifted towards our DFT code", "charge": -2, "energy_eV": 4.89}, "HSE06": {"program": "our DFT code", "charge": -2, "energy_eV": 4.82, "by_charge_with_fermi_level_at_valence_band_top_eV": {"0": 5.49, "−1": 5.64, "−2": 6.17}}, "rev-vdW-DF2": {"program": "VASP, shifted towards our DFT code", "charge": -2, "energy_eV": 4.54}, "agreement": {"on_the_sign": "they agree", "spread_eV": 0.35, "spread_as_percent_of_the_mean_size": 7}}, "explaining_quantities": {"about": "These are for the first supercell, and the charges that came out stable, except those whose energy is only an estimate. Each functional relaxes from the last one's structure, and stops once it's predicted to gain under 8 meV more (16 in r²SCAN, after its first step), so distances may be a few hundredths of an Å off its own minimum, or still the last one's. One k-point can split bonds that should be equal, by as much as 6% for a soft centre in a narrow gap, and so a splitting of that size doesn't show a real distortion. A guest's move off its site may be false too. Orbitals are Kohn–Sham ones at the supercell's one k-point, which misses the band edges, and count from that functional's own valence-band top with no correction for the cell's charge, so they aren't transition levels. The nearest atoms needn't all be bonded.", "host_band_edges_on_r²SCAN+rVV10's_structure_with_the_mean_potentials_aligned": {"r²SCAN+rVV10": {"valence_band_top_eV": 0.0, "conduction_band_bottom_eV": 1.02}, "HSE06": {"valence_band_top_eV": -0.29, "conduction_band_bottom_eV": 1.19}}, "host_static_permittivity_in_r²SCAN_principal_values": [5.8, 14.8, 14.8], "r²SCAN+rVV10": {"moments_and_shares": "within VASP's atomic spheres", "nearest_atoms_of_the_replaced_atom_Å": {"S": [2.4, 2.4, 2.4, 2.4, 2.4, 2.41]}, "by_charge": {"0": {"is_settled": false, "nearest_atoms_Å": {"S": [2.41, 2.42, 2.42, 2.42, 2.43, 2.43]}, "guest_off_its_site_Å": 0.03, "largest_move_of_a_host_atom_Å": 0.1, "the_cell's_moment_μB": 2, "moment_on_the_guest_μB": 0.01, "highest_filled_orbital": {"eV": -0.37, "percent_on_the_guest": 2}, "lowest_empty_orbital": {"eV": 0.03, "percent_on_the_guest": 1}}, "-1": {"nearest_atoms_Å": {"S": [2.4, 2.4, 2.41, 2.41, 2.44, 2.44]}, "guest_off_its_site_Å": 0.06, "largest_move_of_a_host_atom_Å": 0.09, "the_cell's_moment_μB": 1, "moment_on_the_guest_μB": 0.01, "highest_filled_orbital": {"eV": 0.18, "percent_on_the_guest": 1}, "lowest_empty_orbital": {"eV": 0.48, "percent_on_the_guest": 3}}, "-2": {"nearest_atoms_Å": {"S": [2.4, 2.4, 2.4, 2.4, 2.41, 2.41]}, "guest_off_its_site_Å": 0.03, "largest_move_of_a_host_atom_Å": 0.08, "the_cell's_moment_μB": 0, "highest_filled_orbital": {"eV": 0.62, "percent_on_the_guest": 2}, "lowest_empty_orbital": {"eV": 1.16, "percent_on_the_guest": 0}}}}, "HSE06": {"moments_and_shares": "Hirshfeld's and Voronoi's, in our DFT code", "nearest_atoms_of_the_replaced_atom_Å": {"S": [2.39, 2.39, 2.39, 2.39, 2.39, 2.39]}, "by_charge": {"0": {"no_atom_moved_in_this_functional": true, "nearest_atoms_Å": {"S": [2.4, 2.41, 2.41, 2.41, 2.42, 2.42]}, "guest_off_its_site_Å": 0.03, "largest_move_of_a_host_atom_Å": 0.1, "the_cell's_moment_μB": 2, "moment_on_the_guest_μB": 0.05, "highest_filled_orbital": {"eV": -0.4, "percent_on_the_guest": 3}, "lowest_empty_orbital": {"eV": 0.41, "percent_on_the_guest": 3}}, "-1": {"nearest_atoms_Å": {"S": [2.38, 2.38, 2.39, 2.39, 2.43, 2.43]}, "guest_off_its_site_Å": 0.05, "largest_move_of_a_host_atom_Å": 0.1, "the_cell's_moment_μB": 1, "moment_on_the_guest_μB": 0.03, "highest_filled_orbital": {"eV": 0.14, "percent_on_the_guest": 3}, "lowest_empty_orbital": {"eV": 0.94, "percent_on_the_guest": 4}}, "-2": {"nearest_atoms_Å": {"S": [2.38, 2.38, 2.38, 2.39, 2.4, 2.4]}, "guest_off_its_site_Å": 0.03, "largest_move_of_a_host_atom_Å": 0.07, "the_cell's_moment_μB": 0, "highest_filled_orbital": {"eV": 0.62, "percent_on_the_guest": 3}, "lowest_empty_orbital": {"eV": 1.5, "percent_on_the_guest": 0}}}}, "DD-RSH-CAM": {"moments_and_shares": "Hirshfeld's and Voronoi's, in our DFT code", "nearest_atoms_of_the_replaced_atom_Å": {"S": [2.39, 2.39, 2.39, 2.39, 2.39, 2.39]}, "by_charge": {"0": {"no_atom_moved_in_this_functional": true, "nearest_atoms_Å": {"S": [2.4, 2.41, 2.41, 2.41, 2.42, 2.42]}, "guest_off_its_site_Å": 0.03, "largest_move_of_a_host_atom_Å": 0.1, "the_cell's_moment_μB": 2, "moment_on_the_guest_μB": 0.05, "highest_filled_orbital": {"eV": -0.38, "percent_on_the_guest": 3}, "lowest_empty_orbital": {"eV": 0.43, "percent_on_the_guest": 3}}, "-1": {"nearest_atoms_Å": {"S": [2.38, 2.38, 2.39, 2.4, 2.43, 2.43]}, "guest_off_its_site_Å": 0.05, "largest_move_of_a_host_atom_Å": 0.1, "the_cell's_moment_μB": 1, "moment_on_the_guest_μB": 0.03, "highest_filled_orbital": {"eV": 0.15, "percent_on_the_guest": 3}, "lowest_empty_orbital": {"eV": 0.95, "percent_on_the_guest": 4}}, "-2": {"no_atom_moved_in_this_functional": true, "nearest_atoms_Å": {"S": [2.38, 2.39, 2.39, 2.39, 2.4, 2.4]}, "guest_off_its_site_Å": 0.03, "largest_move_of_a_host_atom_Å": 0.08, "the_cell's_moment_μB": 0, "highest_filled_orbital": {"eV": 0.62, "percent_on_the_guest": 3}, "lowest_empty_orbital": {"eV": 1.53, "percent_on_the_guest": 0}}}}}, "structure": {"host": {"relaxed_in": "r²SCAN+rVV10", "relaxed_by": "our DFT code", "cell": {"a": 3.173, "c": 12.436}, "sites": [["Mo", "2c", "1/3", "2/3", 0.25], ["S", "4f", "1/3", "2/3", 0.6249]], "starting_structure": "a measured one from the Crystallography Open Database"}, "defect_in_r²SCAN+rVV10": {"supercell_vectors_Å": [[9.52, 0.0, 0.0], [4.76, 8.244, 0.0], [0.0, 0.0, 12.436]], "the_16_nearest_atoms_from_the_guest_by_charge_Å": {"0, not settled": [["S", -0.03, 1.88, 1.52], ["S", 1.61, -0.97, 1.52], ["S", -0.03, 1.87, -1.53], ["S", 1.61, -0.97, -1.53], ["S", -1.64, -0.95, 1.52], ["S", -1.64, -0.95, -1.53], ["Mo", 1.58, 2.83, -0.01], ["Mo", 3.24, -0.05, -0.01], ["Mo", -1.63, 2.82, -0.01], ["Mo", 1.63, -2.83, -0.01], ["Mo", -3.28, -0.04, -0.01], ["Mo", -1.66, -2.83, -0.01], ["S", 3.13, 1.81, 1.53], ["S", 3.13, 1.81, -1.54], ["S", -3.18, 1.82, 1.53], ["S", -3.18, 1.82, -1.55]], "-1": [["S", -0.05, 1.85, 1.52], ["S", -0.05, 1.85, -1.52], ["S", 1.59, -0.98, 1.52], ["S", 1.58, -0.98, -1.53], ["S", -1.66, -0.96, 1.51], ["S", -1.66, -0.96, -1.52], ["Mo", 1.58, 2.78, 0.0], ["Mo", 3.2, -0.02, 0.0], ["Mo", -1.64, 2.8, 0.0], ["Mo", 1.63, -2.82, 0.0], ["Mo", -3.29, -0.03, 0.0], ["Mo", -1.68, -2.83, 0.0], ["S", 3.14, 1.82, 1.54], ["S", 3.14, 1.82, -1.55], ["S", -0.03, -3.67, 1.53], ["S", -0.03, -3.67, -1.54]], "-2": [["S", -0.03, 1.85, 1.52], ["S", 1.59, -0.96, -1.52], ["S", -0.03, 1.86, -1.52], ["S", 1.59, -0.96, 1.52], ["S", -1.63, -0.95, -1.51], ["S", -1.63, -0.95, 1.51], ["Mo", 1.58, 2.8, 0.0], ["Mo", 3.22, -0.04, 0.0], ["Mo", -1.63, 2.79, 0.0], ["Mo", 1.61, -2.82, 0.0], ["Mo", -3.27, -0.03, 0.0], ["Mo", -1.65, -2.83, 0.0], ["S", 3.14, 1.81, 1.54], ["S", 3.14, 1.81, -1.54], ["S", -3.19, 1.82, 1.54], ["S", -3.19, 1.82, -1.54]]}}}, "notes": {"on all the methods": ["Charges from +2 to −2 were calculated, in a supercell of 54 atoms whose images lie 9.5 Å apart. There, at one mean-value k-point, away from Γ, VASP relaxed 49 defect structures with PBEsol, and then, with r²SCAN+rVV10, the best at each charge that the defect held. A relaxation stops, often at its first step in the second functional, once it is predicted to gain under 4 meV more in the first or 8 meV in the second (16 after its first step), and that gain is counted. One that runs out of steps may have up to 50 meV left. The size correction (after Kumagai and Oba) uses a static permittivity of 5.8 to 14.8 by axis. That correction takes the crystal as uniform, and served for the search's comparisons of sites, structures and spins in PBEsol and r²SCAN+rVV10, and for relaxation energies. For the formation energies and levels it was then replaced, in each functional and supercell, by a like correction for a Gaussian charge in a stack of dielectric slabs, one for each layer, with 0.7 Å of vacuum between them and the same overall permittivities. That includes a dipole across the nearest gap between layers, whose size was matched to the far atoms' potentials. None of the tests against measurements used the slabs. Of the structures in PBEsol, 24 began from random distortions, at charges of +1, 0, −1 and −2, and one of these came to no usable end. Where PBEsol left other forms near the best there, the lowest few were relaxed in r²SCAN+rVV10 too. Last, five in PBEsol began from the best structure of a nearby charge. That stage found no clearly lower state that is counted.", "An electron that might trap itself beside it wasn't sought.", "Only the nearest neighbours are listed, so longer bonds may be left out.", "Every value leaves out spin–orbit coupling, which in r²SCAN+rVV10 hardly changes the host's gap.", "The host was relaxed with its symmetry kept. On a coarser k-mesh that both codes took, VASP's gap with the supercell's PAW files differs from our DFT code's in HSE06 by +0.013 eV (+0.9%), and in DD-RSH-CAM by +0.011 eV (+0.7%).", "DD-RSH-CAM's share of exact exchange comes from the electronic permittivity in r²SCAN, and wasn't made self-consistent. Fitted to the screening in the random-phase approximation on r²SCAN's bands, its inverse range is 1.39 Å⁻¹.", "The search can still miss a lower structure. In 91 settled defects of a random sample, twelve further random starting structures at each charge that they held lowered the least energy at some Fermi level by over 0.1 eV in 11, in r²SCAN's first supercell. The median of those falls was 0.4 eV (17% of the gap), and the largest 1.9 eV. Counting unstable charges too, 27 of 424 states fell by over 0.1 eV. This record's values include no such further random structures.", "To scale any error here, 0.1 eV is 6.8% of this crystal's gap in HSE06. The tests and other runs of ours that the methods' notes cite mostly used earlier builds of the programs."], "on r²SCAN+rVV10": ["Aligned by the mean electrostatic potential, HSE06's valence-band top lies 0.29 eV below r²SCAN+rVV10's, and its conduction-band bottom 0.17 eV above r²SCAN+rVV10's, whose gap is 1.02 eV with the supercell's settings. Unless it is said below, a deep level stays put while those edges move, so its depth changes by that edge's shift.", "With r²SCAN+rVV10, VASP also relaxed the states that are stable or nearly so in a larger supercell, of 114 atoms whose images lie 13.8 Å apart, and corrected them likewise. That changed their energies by +0.08 eV at 0, −0.01 eV at −1 and −0.14 eV at −2. In that cell they and the perfect crystal were last relaxed with four k-points in place of one, which by itself changed their energies by up to 0.01 eV. The results include those changes, while the structures and the relaxation that follows a capture are the first cell's. Any other charge takes the change of the nearest one that was repeated. Counting from the valence-band top, the first cell alone gave (0/−1) at 0.41 eV; (−1/−2) at 0.83 eV. A still larger cell might move (−1/−2) by up to as much again, either way.", "No positive state was found to be stable in the gap (though the crossing (+1/0) lies only 0.31 eV inside the valence band).", "At a charge of 0, with two unpaired electrons and 89% of the atoms' spin on six Mo, it has 6 S at 2.42 Å, where Mo had 6 S at 2.40 Å. At a charge of −1, with one unpaired electron and 80% of the atoms' spin on four Mo, it has 6 S at 2.40 to 2.44 Å, where Mo had 6 S at 2.40 Å. At a charge of −2, it has 6 S at 2.40 Å, where Mo had 6 S at 2.40 Å.", "At a charge of −1 the defect can capture an electron from the conduction-band bottom, which frees 0.77 eV. The atoms then move, by 0.9 amu^½ Å in mass-weighted distance, and give 0.04 eV to phonons, so the emission peaks at 0.73 eV. They relax too little within the cell for the phonons' energy to be told from noise, but by a classical estimate the band is 0.11 eV wide at half its height at 300 K. As it came, that energy is 29 meV, for a Huang–Rhys factor of 1.4, which is only for information. The two states' parabolas cross 3.1 eV up, which is the classical barrier to capture without light. Any error in HSE06's gap passes into these energies. With so little relaxation the barrier can't be told from noise either. In our tests of an earlier version of this method in GaN, emission peaks were 0.15 to 0.9 eV too low, or 4 to 26% of its gap.", "Each layer's mean position in its plane was held, since in a supercell one defect can make whole layers slide, as it couldn't in a large crystal. The spin isn't settled, since in the first supercell, with no unpaired electrons the charge of 0 lies only about 0.10 eV higher than with two.", "With the Fermi level at the valence-band top, the formation energy is 4.85 eV at a charge of +2. By these runs that charge is never stable, and in a larger cell the defect may not keep it.", "The chemical potentials rest on energies at 0 K in r²SCAN+rVV10, by our DFT code, of the elements, the host and any competing phases, each relaxed within its symmetry and searched for lower magnetic states in small cells. Those phases were picked from lists of known and predicted crystals by earlier calculations and learned potentials' estimates, so one may have been missed. Unmeasured cells that seem to be only the host with a little of the guest weren't counted.", "The formation energy depends only on the difference between the two chemical potentials, and other pairs may give the same."], "on HSE06": ["Our DFT code then relaxed the perfect cell and six of the defect's structures in HSE06, on the same lattice but without dispersion forces. The perfect cell's atoms moved by up to 0.02 Å, which gained 0.14 eV, and the defect's structures were given the same moves beforehand. The valence-band top and the gap of 1.35 eV are HSE06's by our DFT code for the crystal's own cell, whose atoms were relaxed likewise, but on a k-mesh and with its symmetry kept. That narrowed the gap by 0.13 eV.", "At each structure's end our DFT code searched for a lower electronic state, with the net spin free. The atoms were held in that search, so it can miss a state that is lower only once they have moved. At a charge of +2 it found a state 0.13 eV lower, with a net moment of 0.0 μB, which isn't counted, since a carrier is in a band or a wide orbital there, which gains too much by exchange with itself in so small a cell.", "With r²SCAN+rVV10, VASP also relaxed the states that are stable or nearly so in a larger supercell, of 114 atoms whose images lie 13.8 Å apart, and corrected them likewise. That changed their energies by +0.08 eV at 0, −0.01 eV at −1 and −0.14 eV at −2. In that cell they and the perfect crystal were last relaxed with four k-points in place of one, which by itself changed their energies by up to 0.01 eV. HSE06 wasn't run in that cell, and its energies at those charges are given the same changes. A still larger cell might move a level by up to as much again, either way. Any other charge takes the change of the nearest one that was repeated.", "As the Fermi level rises through the gap, the defect's charge goes from 0 to −1, then −2. (0/−1) lies 0.15 eV above the valence-band top and 1.20 eV below the conduction-band bottom. (−1/−2) lies 0.53 eV above the valence-band top and 0.82 eV below the conduction-band bottom. No positive state was found to be stable in the gap (though the crossing (+1/0) lies only 0.47 eV inside the valence band).", "Counting from the valence-band top, the study from r²SCAN+rVV10's energies, in HSE06's gap of 1.48 eV on r²SCAN's structure, has (0/−1) at 0.32 eV; (−1/−2) at 0.71 eV.", "At a charge of 0, with two unpaired electrons and 79% of the atoms' spin on six Mo, it has 6 S at 2.41 Å, where Mo had 6 S at 2.39 Å. At a charge of −1, with one unpaired electron and 60% of the atoms' spin on two Mo, it has 6 S at 2.38 to 2.43 Å, where Mo had 6 S at 2.39 Å. At a charge of −2, it has 6 S at 2.39 Å, where Mo had 6 S at 2.39 Å.", "The defect's own relaxation in HSE06 gained 0.04 eV at +2, 0.02 eV at +1, 0.00 eV at 0, 0.01 eV at −1 and 0.01 eV at −2.", "At a charge of −1 the defect can capture an electron from the conduction-band bottom, which frees 0.82 eV. The atoms then move, by 1.0 amu^½ Å in mass-weighted distance, and give 0.05 eV to phonons, so the emission peaks at 0.77 eV. They relax too little within the cell for the phonons' energy to be told from noise, but by a classical estimate the band is 0.12 eV wide at half its height at 300 K. As it came, that energy is 30 meV, for a Huang–Rhys factor of 1.6, which is only for information. The two states' parabolas cross 3.1 eV up, which is the classical barrier to capture without light. Any error in HSE06's gap passes into these energies. With so little relaxation the barrier can't be told from noise either. This hybrid's light, as it's calculated here, wasn't checked against measurement.", "Each layer's mean position in its plane was held, since in a supercell one defect can make whole layers slide, as it couldn't in a large crystal."], "on DD-RSH-CAM": ["Our DFT code then relaxed the perfect cell and six of the defect's structures in DD-RSH-CAM, on the same lattice but without dispersion forces. The perfect cell's atoms moved by up to 0.02 Å, which gained 0.14 eV, and the defect's structures were given the same moves beforehand. The valence-band top and the gap of 1.38 eV are DD-RSH-CAM's by our DFT code for the crystal's own cell, whose atoms were relaxed likewise, but on a k-mesh and with its symmetry kept. That narrowed the gap by 0.11 eV. DD-RSH-CAM's share of exact exchange falls from 100% at short range to 8% at long range, which is the inverse of the crystal's electronic permittivity, and is half way between at 0.3 Å. Where a band edge is made of d levels whose shell isn't full, DD-RSH-CAM's gap can be far too wide: by 1 to 3 eV in the monoxides from MnO to NiO (Liu et al., 2020, J. Phys.: Condens. Matter 32, 015502). In our tests it is 0.7 eV too wide in TiO₂, whose shell is empty, and in LiCoO₂, whose cobalt has no moment, it is 6.5 eV where HSE06 gives 4.2.", "At each structure's end our DFT code searched for a lower electronic state, with the net spin free. The atoms were held in that search, so it can miss a state that is lower only once they have moved. At a charge of +2 it found a state 0.09 eV lower, with a net moment of 0.0 μB, which isn't counted, since a carrier is in a band or a wide orbital there, which gains too much by exchange with itself in so small a cell.", "With r²SCAN+rVV10, VASP also relaxed the states that are stable or nearly so in a larger supercell, of 114 atoms whose images lie 13.8 Å apart, and corrected them likewise. That changed their energies by +0.08 eV at 0, −0.01 eV at −1 and −0.14 eV at −2. In that cell they and the perfect crystal were last relaxed with four k-points in place of one, which by itself changed their energies by up to 0.01 eV. DD-RSH-CAM wasn't run in that cell, and its energies at those charges are given the same changes. A still larger cell might move a level by up to as much again, either way. Any other charge takes the change of the nearest one that was repeated.", "As the Fermi level rises through the gap, the defect's charge goes from 0 to −1, then −2. (0/−1) lies 0.18 eV above the valence-band top and 1.20 eV below the conduction-band bottom. (−1/−2) lies 0.57 eV above the valence-band top and 0.81 eV below the conduction-band bottom. No positive state was found to be stable in the gap (though the crossing (+1/0) lies only 0.46 eV inside the valence band).", "Counting from the valence-band top, the study from r²SCAN+rVV10's energies, in HSE06's gap of 1.5 eV, has (0/−1) at 0.32 eV; (−1/−2) at 0.71 eV. That puts (0/−1) 1.16 eV and (−1/−2) 0.77 eV below HSE06's conduction-band bottom.", "At a charge of 0, with two unpaired electrons and 80% of the atoms' spin on six Mo, it has 6 S at 2.41 Å, where Mo had 6 S at 2.39 Å. At a charge of −1, with one unpaired electron and 74% of the atoms' spin on three Mo, it has 6 S at 2.38 to 2.43 Å, where Mo had 6 S at 2.39 Å. At a charge of −2, it has 6 S at 2.39 Å, where Mo had 6 S at 2.39 Å.", "The defect's own relaxation in DD-RSH-CAM gained 0.01 eV at +2, 0.01 eV at +1, 0.00 eV at 0, 0.01 eV at −1 and 0.00 eV at −2.", "At a charge of −1 the defect can capture an electron from the conduction-band bottom, which frees 0.81 eV. The atoms then move, by 0.9 amu^½ Å in mass-weighted distance, and give 0.05 eV to phonons, so the emission peaks at 0.76 eV. They relax too little within the cell for the phonons' energy to be told from noise, but by a classical estimate the band is 0.12 eV wide at half its height at 300 K. As it came, that energy is 30 meV, for a Huang–Rhys factor of 1.6, which is only for information. The two states' parabolas cross 3.1 eV up, which is the classical barrier to capture without light. Any error in DD-RSH-CAM's gap passes into these energies. With so little relaxation the barrier can't be told from noise either. This hybrid's light, as it's calculated here, wasn't checked against measurement.", "Each layer's mean position in its plane was held, since in a supercell one defect can make whole layers slide, as it couldn't in a large crystal."]}, "run_times": ["HSE06 single point, with a search for lower states, in our DFT code (54 atoms): 192 s on 8 vCPUs (AMD EPYC).", "HSE06 relaxation, with a search for lower states, in our DFT code, 7 runs (54 atoms): 106 to 2,472 s each on 8 vCPUs (AMD EPYC, Intel Xeon).", "HSE06 band edges of the host in our DFT code (6 atoms): 6 s on 16 vCPUs (AMD EPYC).", "HSE06 relaxation of the host's own cell in our DFT code (6 atoms): 13 s on 8 vCPUs (AMD EPYC).", "HSE06 band edges of the host in our DFT code (6 atoms): 16 s on 8 vCPUs (Intel Xeon).", "DD-RSH-CAM single point, with a search for lower states, in our DFT code (54 atoms): 242 s on 8 vCPUs (AMD EPYC).", "DD-RSH-CAM relaxation, with a search for lower states, in our DFT code, 7 runs (54 atoms): 112 to 3,904 s each on 8 vCPUs (AMD EPYC, Intel Xeon).", "DD-RSH-CAM band edges of the host in our DFT code (6 atoms): 6 s on 16 vCPUs (AMD EPYC).", "DD-RSH-CAM relaxation of the host's own cell in our DFT code (6 atoms): 11 s on 8 vCPUs (AMD EPYC).", "DD-RSH-CAM band edges of the host in our DFT code (6 atoms): 17 s on 8 vCPUs (Intel Xeon).", "HSE06 single point, with a search for lower states, in our DFT code (54 atoms): 9 s on one H100.", "DD-RSH-CAM single point, with a search for lower states, in our DFT code (54 atoms): 11 s on one H100.", "HSE06 single point of a reference in our DFT code, 2 runs (1 to 2 atoms): 11 to 16 s each on 8 vCPUs (AMD EPYC).", "r²SCAN+rVV10 single point, with a search for lower states, in our DFT code, 4 runs (54 atoms): 63 to 192 s each on 8 vCPUs (AMD EPYC, Intel Xeon).", "r²SCAN+rVV10 single point of a reference in our DFT code, 2 runs (1 to 2 atoms): 3 to 4 s each on 8 vCPUs (AMD EPYC).", "G₀W₀ of the host in our DFT code (6 atoms): 5 s on 32 vCPUs (AMD EPYC).", "G₀W₀ of a doped supercell in our DFT code (54 atoms): 46 s on 16 vCPUs (AMD EPYC)."]}